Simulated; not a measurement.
{"formula": "Nb2AlC", "space_group": "P6_3/mmc", "property": "relaxed structure and ground state", "method": {"name": "r²SCAN+D4", "program": "dft", "in_general": "The crystal is relaxed with density functional theory in a plane-wave PAW code, using r²SCAN+D4, with spin. That is r²SCAN, a meta-GGA functional, with the D4 correction for dispersion forces. DFT starts from a learned potential's guess (PET-MAD or PET-OMat) where that lies near the starting structure, and from the starting structure too where the guess goes far. A few collinear magnetic orders are tried wherever a moment survives, and the relaxation keeps the starting symmetry unless such an order lowers it. All this is at 0 K, for perfectly ordered crystals, without zero-point energy, spin–orbit coupling or a Hubbard U. D4 adds an attraction between pairs of atoms, whose strength goes by their elements, their numbers of neighbours and their estimated charges, and a term for triples. For many elements the pairs' strength can change abruptly with the number of neighbours, which put steps of up to 40 meV per atom in the energies of their measured crystals as we scaled the cells. Such steps turned up with Be, Na, Mg, K, Ca, Cr, Mn, Fe, Co, Ni, Rb, Sr, Tc, Ru, Pd, In, Sn, Cs, Ba, Eu, Re, Os, Tl and Pb, though seldom with some of them. Smaller ones, of up to about 7 meV per atom, also turned up with some of the other elements, most often Mo and W."}, "values": {"volume_Å3_per_atom": 14.46, "density_g_per_cm3": 6.45, "formation_energy_eV_per_atom": -0.606, "band_gap_eV": 0.0, "magnetic_order": "none"}, "structure": {"cell": {"a": 3.097, "c": 13.924}, "sites": [["Nb", "4f", "1/3", "2/3", 0.5896], ["Al", "2c", "1/3", "2/3", 0.25], ["C", "2a", 0, 0, 0]], "relaxed_in": "r²SCAN+D4", "starting_structure": "a calculated one from the Materials Project", "before_relaxation": {"space_group": "P6_3/mmc", "cell": {"a": 3.123, "c": 13.938}, "sites": [["Nb", "4f", "1/3", "2/3", 0.5897], ["Al", "2c", "1/3", "2/3", 0.25], ["C", "2a", 0, 0, 0]]}}, "notes_on_the_results": {"notes": ["Relaxed Nb₂AlC: space group P6_3/mmc, 8 atoms in the primitive cell, 14.46 Å³ per atom, 6.45 g/cm³", "Neighbours: Nb has 3 C at 2.18 Å, 3 Al at 2.86 Å and 9 Nb (3 at 3.07 and 6 at 3.10 Å). Al has 6 Nb at 2.86 Å and 6 Al at 3.10 Å [anticuboctahedron]. C has 6 Nb at 2.18 Å [CNb₆ octahedron].", "Formation energy: −0.606 eV per atom, from bcc Nb (space group Im-3m), fcc Al (space group Fm-3m) and graphite (space group P6_3/mmc).", "Magnetism: no moments. No lower state came from starting with parallel spins.", "Band gap (r²SCAN+D4): none, so it is a metal. The density of states at the Fermi level, averaged over about 0.1 eV, is 0.39 per eV per atom."]}, "run_times": {"this_calculation": ["r²SCAN+D4 single point, 5 runs (8 atoms): from 7 s (363 k-points, light settings) to 25 s (1,024 k-points) on 4 vCPUs (Intel Xeon), summing to 82 s.", "r²SCAN+D4 relaxation (8 atoms, 432 k-points, 5 steps): 25 s on 4 vCPUs (Intel Xeon).", "r²SCAN+D4 single point with band energies (8 atoms, 507 k-points, bands at 164 k-points): 15 s on 4 vCPUs (Intel Xeon).", "Together these used 8.1 vCPU-minutes."]}}